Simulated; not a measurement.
{"formula": "Pt3Ga7", "space_group": "Im-3m", "property": "vacancy", "of": {"defect": "Pt vacancy", "charge": 0}, "method": {"name": "r²SCAN supercell, relaxed in a fixed cell", "program": "dft", "known_error": "In 25 pure metals the vacancy's energy was 0.3 eV from the measured one on average and up to 1.1 eV off; no alloy or metallic compound was checked, and of magnetic compounds only two oxides, whose O vacancies were 0.3 and 0.9 eV too high."}, "notes": ["It is in a supercell of 80 atoms that repeats every 12.4 Å.", "In the compound the chemical potential of Pt is at most its element's, and wherever it is lower, the vacancy costs less by as much.", "The values leave out spin–orbit coupling."], "caution": "Some of these results are doubtful; see the notes after them.", "structure": {"cell": {"a": 8.797}, "sites": [["Pt", "12e", 0.3412, 0, 0], ["Ga", "12d", 0.25, 0, 0.5], ["Ga", "16f", 0.1642, 0.1642, 0.1642]], "relaxed_in": "r²SCAN", "starting_structure": "a calculated one from the Materials Project"}, "values": {"formation_energy_with_its_atom_put_in_its_element_eV": 2.65, "the_same_with_no_atom_moved_eV": 2.92, "element_as": "fcc Pt (space group Fm-3m)", "change_of_net_moment_muB": 0.0}, "ground_state": {"method": "r²SCAN", "program": "dft", "energy_above_hull_meV_per_atom": 9, "magnetic_order": "none"}, "notes_on_the_results": {"notes": ["The energy with no atom moved is rough, since it adds the gain by relaxing as found on the relaxation's coarser k-points.", "Relaxing moves the nearest atoms: 8 Ga by 0.10 Å inwards on average; 1 Pt by 0.23 Å inwards.", "The final run's finer k-points raised the vacancy's energy by 0.12 eV, which is included. A learned potential (PET-OMat) gave DFT its first guess, and found no other low minimum by pushing the atoms around this vacancy."]}, "run_times": {"this_property": ["The learned potential PET-OMat, relaxations of a supercell with a vacancy (79 atoms, 1 defect position): 36 s on 16 vCPUs (AMD EPYC).", "r²SCAN relaxation in a fixed cell, 2 runs (16 k-points): 27 s (80 atoms, 4 steps) and 33 s (79 atoms, 5 steps) on 16 vCPUs (AMD EPYC).", "r²SCAN single point, 5 runs: from 7 s (20 atoms, 500 k-points) to 1.9 min (79 atoms, 16 k-points, spin-polarised) on 16 vCPUs, summing to 4.8 min.", "r²SCAN single point (20 atoms, 4×4×4 k-mesh): 18 s on 4 vCPUs (Intel Xeon).", "Together these used 1.7 vCPU-hours.", "Its runs, timed or not, include those on the perfect crystal, but not any shared ones behind its element's energy."]}}